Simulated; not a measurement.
{"formula": "Lu2O3", "space_group": "Ia-3", "property": "lattice thermal conductivity", "of": {"temperature_K": 600}, "method": {"name": "the phonons' Boltzmann equation with three-phonon, four-phonon and isotope scattering, and wave-like tunnelling between branches, on forces from r²SCAN", "program": "The DFT code, phono3py 4.13 and FourPhonon 1.3, with our own scripts for the force constants", "known_error": "In our test of r²SCAN near 300 K on 44 crystals that are bonded in three dimensions, it lay typically 13% above single crystals' measured values and 50% above polycrystals', and one in ten was off by a factor of 2."}, "notes": ["The conductivity is a mean over directions, for the perfect lattice as it is at 0 K, whether or not that survives to this temperature.", "The force constants were fitted to the forces in 36 randomly displaced supercells, with Born charges found by perturbation theory with r²SCAN.", "The strongest bonds set the cubic forces' share, which says little of a loosely held atom.", "The carriers' medians are weighted by the heat that each mode carries, and that of the free path needn't be the product of the other two. These medians follow whichever modes still carry the heat, so more scattering can raise them.", "Branches are counted from the lowest at each wavevector.", "The phonons' mesh has 125 wavevectors, and a listed mode's share of the heat is that of all its equivalent wavevectors together. The modes nearest Γ also stand for the longer waves that the mesh misses, so their shares, and those of the lowest frequencies, depend on the mesh.", "Tunnelling between branches is in the conductivity, and is left out of the shares of the heat and of the medians. Tunnelling isn't calculated again for any figure in grains, with one isotope or without four-phonon scattering.", "The grains' walls are taken to scatter every phonon.", "Wavevectors q are in the reciprocal axes of the conventional cell.", "The remaining notes are on the crystal's structure and ground state.", "The gap in r²SCAN is typically 20 to 30% too narrow, by our tests."], "caution": "The crystal's structure or ground state is in some doubt; see the notes after the results.", "structure": {"cell": {"a": 10.358}, "sites": [["Lu", "8a", 0, 0, 0], ["Lu", "24d", 0.2831, 0, 0.25], ["O", "48e", 0.0975, 0.1417, 0.6298]], "relaxed_in": "r²SCAN", "starting_structure": "a calculated one from the Materials Project"}, "values": {"conductivity_W_per_m_K": 6.6, "isotopically_pure_conductivity_W_per_m_K": 6.6, "conductivity_in_100_nm_grains_W_per_m_K": 4.2, "lattice_thermal_diffusivity_mm2_per_s": 2.3, "isochoric_heat_capacity_MJ_per_m3_K": 2.81, "heat_carriers": {"median_free_path_nm": 69, "median_speed_km_per_s": 2.5, "median_lifetime_ps": 24, "percent_of_heat_capacity_that_carries_half_the_heat": 0.47}, "frequency_below_which_heat_is_carried_cm-1": {"50%": 47, "90%": 120}, "percent_of_heat_by_frequency_cm-1": {"0 to 40": 27, "40 to 60": 40, "60 to 80": 12, "80 to 100": 7, "100 to 120": 4, "120 to 140": 4, "140 to 160": 2, "over 160": 4}, "percent_of_heat_by_branch": {"1": 31, "2": 21, "3": 23, "4": 1, "5": 3, "6": 1, "7 to 120": 19}, "modes_that_carry_the_most_heat": [{"branch": 3, "at": "q = (1/5, 1/5, 0)", "equivalent_wavevectors": 12, "frequency_cm-1": 48, "speed_km_per_s": 5.1, "lifetime_ps": 26, "percent_of_heat": 15.5}, {"branch": 1, "at": "q = (1/5, 1/5, 0)", "equivalent_wavevectors": 12, "frequency_cm-1": 23, "speed_km_per_s": 2.5, "lifetime_ps": 100, "percent_of_heat": 14.9}, {"branch": 2, "at": "q = (1/5, 1/5, 0)", "equivalent_wavevectors": 12, "frequency_cm-1": 27, "speed_km_per_s": 2.9, "lifetime_ps": 41, "percent_of_heat": 8.3}, {"branch": 1, "at": "q = (2/5, 1/5, 1/5)", "equivalent_wavevectors": 24, "frequency_cm-1": 42, "speed_km_per_s": 2.6, "lifetime_ps": 27, "percent_of_heat": 6.3}, {"branch": 3, "at": "q = (2/5, 0, 0)", "equivalent_wavevectors": 6, "frequency_cm-1": 65, "speed_km_per_s": 4.8, "lifetime_ps": 23, "percent_of_heat": 5.2}, {"branch": 2, "at": "q = (2/5, 1/5, 1/5)", "equivalent_wavevectors": 24, "frequency_cm-1": 43, "speed_km_per_s": 2.5, "lifetime_ps": 22, "percent_of_heat": 4.6}, {"branch": 1, "at": "q = (2/5, 2/5, 0)", "equivalent_wavevectors": 12, "frequency_cm-1": 45, "speed_km_per_s": 2.2, "lifetime_ps": 31, "percent_of_heat": 2.5}, {"branch": 1, "at": "q = (2/5, 0, 0)", "equivalent_wavevectors": 6, "frequency_cm-1": 37, "speed_km_per_s": 2.8, "lifetime_ps": 24, "percent_of_heat": 1.9}], "heat_capacity_weighted_anharmonic_linewidth_percent_of_frequency": 2.9, "cubic_forces_at_classical_thermal_displacements_percent_of_harmonic": 20, "four_phonon_percent_of_heat_carrying_phonons_scattering": 5, "tunnelling_percent_of_conductivity": 16}, "measured": ["The measured thermal conductivity of the lattice is 12.5 W/(m K), on a single crystal (quoted by Sanghera et al., Materials, 2012).", "Defects scatter too, so a real sample's value tends to lie below a perfect crystal's."], "ground_state": {"method": "r²SCAN", "program": "dft", "energy_above_hull_meV_per_atom": 0, "magnetic_order": "none"}, "notes_on_the_results": {"notes": ["The conductivity would be 5% higher without four-phonon scattering, and 1% higher in the relaxation-time approximation.", "Our own correction for the longest sound waves, which phono3py's mesh samples poorly, gives 17% of the conductivity.", "A separate calculation of its harmonic spectrum, by frozen waves, found no imaginary mode at its own wavevectors.", "The remaining notes are on the crystal's structure and ground state.", "Learned potentials relaxed some other structures of this formula and put them higher, and DFT didn't calculate them, so one may still be lower."]}, "run_times": {"this_property": ["Drawing of randomly displaced supercells: 4 s on 4 vCPUs (AMD EPYC).", "r²SCAN single point, 40 runs: from 35 s (120 atoms, 2 k-points) to 14 min (200 atoms, 4 k-points) on 16 vCPUs, summing to 2.6 h.", "r²SCAN DFPT permittivity and Born charges with their ground state (40 atoms, 3×3×3 k-mesh): 2.3 min on 16 vCPUs (AMD EPYC).", "phono3py and FourPhonon, phonon Boltzmann transport with three-phonon scattering and randomly sampled four-phonon processes, after a fit of force constants to given forces (40 atoms, 125 three-phonon q-points): 3.8 min on 16 vCPUs (AMD EPYC).", "Together these used 43 vCPU-hours."]}}